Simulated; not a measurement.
{"property": "core-level binding energies and their shifts (XPS)", "surface": "α-cristobalite SiO₂(101) with 4.9 single silanols per nm²", "species": "What this step leaves on the surface.", "step": "Ligand swap with a co-reactant, on α-cristobalite SiO₂(101) with 4.9 single silanols per nm²: first MoCl₅ binds at O–H and loses Cl as HCl; and in this step AlMe₃ monomer swaps Me for the grafted group's Cl", "equation": "O–MoCl₄* + AlMe₃ → O–MoMeCl₃* + AlMe₂Cl", "notation": "A star marks what is bound to the surface. The atoms before a grafted atom count the surface's hydrogens that its ligands have taken, and it may be bonded to more. Me is methyl. AlMe₃ arrives as a monomer. Such compounds can form dimers or chains, and the energies leave out what it takes to part those.", "molecules": ["MoCl₅, molybdenum pentachloride", "AlMe₃, trimethylaluminium (TMA)"], "structure_from": "r²SCAN+rVV10 in our DFT code relaxed it, after a search with a learned potential. In that functional the step's energy is -0.77 eV, where a negative one is downhill. That doesn't show that the step occurs, and the product may have lower forms.", "series": ["Core levels after a step on α-cristobalite SiO₂(101) with 4.9 single silanols per nm²: first MCl₅ binds at O–H and loses Cl as HCl; and in this step AlMe₃ monomer swaps Me for the grafted group's Cl, changing the central atom M", "Core levels after a step on α-cristobalite SiO₂(101) with 4.9 single silanols per nm²: first a precursor of Mo binds at O–H and loses Cl as HCl; and in this step AlMe₃ monomer swaps Me for the grafted group's Cl, changing the rest of the precursor"], "slab": "The slab was cut from the bulk crystal, with two sheets of tetrahedra. Its lowest layers are held at the bulk's places, and their cut bonds are capped with H. Its top was annealed with the learned potential PET-MAD-S 1.6, and r²SCAN+rVV10 then chose among several forms. Here its cell has 64 O, 32 Si, 18 H, Mo, 3 Cl and C in all, on 1.63 nm², which makes 0.61 of the added species per nm².", "definition": "A binding energy is the energy that takes one electron out of that atom's core shell, with the other electrons relaxed and the nuclei held, as in the main line of an X-ray photoelectron spectrum (XPS). It counts from the clean face's vacuum level, with the substrate's own lines held where they are on the clean face, as spectra are aligned in practice. A measured spectrum counts from the sample's Fermi level, and so lies several eV lower, so it's the distances between the lines here, the substrate's included, that compare with one. A shift is this line less the other, so that a positive one is a higher binding energy. Its initial-state part is the change in the depth of the shell's Kohn–Sham level without a hole, and its final-state part is the rest, which is negative where the hole is better screened. Satellites, multiplets and vibrations are left out.", "method": "Plane-wave PAW DFT in VASP 6.6.1, in r²SCAN, HSE06 and PBEsol, all on that one structure, with a cutoff of 450 eV, real-space projectors, Gaussian smearing of 0.05 eV, the Γ point, and the Coulomb kernel cut off across the vacuum. The PAW files are O, Si_GW, H, Mo_sv, Cl_GW and C. Each energy is the difference of two self-consistent total energies, with and without the hole (ΔSCF). The hole is spherical and has no spin, and the rest of the core is frozen. The runs are spin-polarised, with the total moment held at 1 μB. The electron leaves the slab. Our own classical correction turns the thin slab, with a hole in every cell, into a thick solid with one hole. It treats the hole as a charge in a layered dielectric (after Komsa and Pasquarello, Phys. Rev. Lett. 110, 095505, 2013), whose permittivity is the slab's own answer to a field in r²SCAN. With a hole the bands' fillings are held, with few or no empty bands, so VASP's warnings of too few bands and of their order are expected. The energy is minimised until a step gains under 3 meV, or for at most 21 steps (twice, if those still gain over 30), in PBEsol from the ground state's orbitals, and then in each other functional from the last one's. That aims at the state which grows out of the ground state, though where the hole pulls an empty level down, electrons can drift into it. Charges are Bader's, from critic2, and count the hole's own. They're only a rough guide to a shift, since a hole makes its atom's basin swell, and the border between two atoms of one element moves easily. So a species' gain of Bader electrons overstates what the hole draws from the slab, most of all where its atom is bonded to the surface. A bond here is a distance within about 0.4 Å of the sum of two covalent radii.", "scale": "", "known_errors": "Our lab check was on OH, water and small molecules on oxides, half of them on TiO₂. r²SCAN missed 14 measured shifts between two lines of one element in one sample by 0.30 eV on average, or 11% of their mean size (HSE06 by 0.31 eV and PBEsol by 0.29 eV), and by 1.1 at most, and had the right sign in 14 of the 14 of 0.2 eV or more. It missed 4 distances between lines of unlike elements by 0.34 eV on average, or 0.16% (HSE06 by 0.26 eV and PBEsol by 0.53 eV), and by 0.5 at most. That met our own marks. It had no case like this one, with such a species on this sort of substrate, so these values' errors may be larger. A transition metal's own line in a compound is less sure: r²SCAN missed 6 measured shifts of Ti, Cr, Fe and Co between gases by 0.45 eV on average, or 18% (HSE06 by 0.30 eV). The scale of Mo is set in a metallic crystal, and carries over to other materials less well. On such scales r²SCAN's binding energies of gases were off from measurements by -0.1 to +0.1 eV for Sn, -1.2 to -0.3 eV for Ti, -1.1 to -0.3 eV for Cr, +0.3 to +0.4 eV for Fe and +0.2 to +0.9 eV for Co (at most 0.3%), and no other element was tested. A distance between such a line and another element's has that error too, and shifts between like compounds should be surer. On the molecules by which we chose the PAW files, r²SCAN's shifts differed on average from those of all-electron PySCF, whose whole core relaxes, by 0.17 eV for Mo (3%; 4 molecules; 0.04 eV in the final-state part alone), 0.09 eV for Cl (3%; 7 molecules; 0.03 eV in the final-state part alone), 0.05 eV for C (1%; 10 molecules; 0.03 eV in the final-state part alone), 0.03 eV for O (2%; 8 molecules; 0.05 eV in the final-state part alone) and 0.18 eV for Si (7%; 6 molecules; 0.11 eV in the final-state part alone). In tests on a few insulators and semiconductors, a line moved by 0.03 eV on average and 0.16 at most with the holes twice as far apart, at the same coverage (21 holes, in PBEsol); by 0.03 eV on average and 0.10 at most with a thicker slab (9 holes, in PBEsol); by 0.01 eV on average and 0.08 at most with a finer k-mesh (15 holes, in PBEsol); by 0.03 eV on average and 0.13 at most with a cutoff of 600 eV and exact projectors (9 holes, in r²SCAN). Between our thin slabs of one compound, the distance of the substrate's own lines from each other varies by up to about 0.4 eV (0.7 in SrTiO₃). No shift of a surface species from a free molecule was checked against measurements, and such a one also has the error of the face's vacuum level. The lines are for this coverage, and include the field of the species in the other cells. In three PBEsol tests outside metals, a quarter of the coverage moved a line by 0.14 to 0.37 eV, or 14 to 27% of the species' change to the vacuum level. A line also depends on its structure: bonds 0.02 Å shorter moved one molecule's Hf 4f by 0.22 eV.", "substrate": {"about": "Its own lines are of a hole on one atom near the clean slab's middle, which is only 4 Å under its outermost atoms, moved by their initial-state shifts to the mean of that element's atoms there.", "binding_energy_eV": {"Si 2p3/2": {"r²SCAN": 108.64, "HSE06": 108.69, "PBEsol": 108.4}, "O 1s": {"r²SCAN": 537.97, "HSE06": 537.95, "PBEsol": 537.94}}, "electronic_permittivity_in_the_slab's_middle_in_r²SCAN": 2.2, "change_of_the_vacuum_level_from_the_clean_face's_in_r²SCAN_eV": -0.1}, "lines": [{"line": "Mo 3d5/2", "atom": "Mo1", "which_is": "Mo in CH3Cl3Mo, bonded to C and 3 Cl, and to O of the surface", "atoms_like_it_with_itself": 1, "bond_lengths_ang": {"C": [2.09], "Cl": [2.27, 2.28, 2.39], "surface O": [1.8]}, "height_over_the_clean_face's_outermost_heavy_atom_ang": 1.4, "doubt": "The atom has a moment, so its measured line is split by the hole's spin, and this is only about the mean of those parts. The functionals differ by over 1 eV, which is far more than usual.", "binding_energy_eV": {"r²SCAN": 237.98, "HSE06": 238.65, "PBEsol": 237.46}, "shifts": [{"from": "free Mo(CO)6's Mo bonded to 6 C", "eV": {"r²SCAN": 3.13, "HSE06": 3.8, "PBEsol": 2.67}, "initial-state_part_in_r²SCAN_eV": 3.63, "final-state_part_in_r²SCAN_eV": -0.5}], "in_r²SCAN": {"bader_charge_without_and_with_the_hole_e": [2.09, 1.76], "species'_gain_of_bader_electrons_with_the_hole": 0.36, "moment_without_and_with_the_hole_muB": [0.85, 0.79], "correction_for_the_hole's_images_already_included_eV": 2.19}}, {"line": "Cl 2p3/2", "atom": "Cl2", "which_is": "Cl in CH3Cl3Mo, bonded to Mo", "atoms_like_it_with_itself": 3, "bond_lengths_ang": {"Mo": [2.28]}, "height_over_the_clean_face's_outermost_heavy_atom_ang": 1.4, "binding_energy_eV": {"r²SCAN": 204.76, "HSE06": 204.81, "PBEsol": 204.77}, "shifts": [{"from": "free HCl's Cl bonded to H", "eV": {"r²SCAN": -2.63, "HSE06": -2.58, "PBEsol": -2.62}, "initial-state_part_in_r²SCAN_eV": -0.01, "final-state_part_in_r²SCAN_eV": -2.62}], "in_r²SCAN": {"bader_charge_without_and_with_the_hole_e": [-0.45, 0.11], "species'_gain_of_bader_electrons_with_the_hole": 0.15, "range_of_the_like_atoms'_initial-state_shifts_from_this_one_eV": [-0.02, 0.32], "correction_for_the_hole's_images_already_included_eV": 2.2}}, {"line": "C 1s", "atom": "C3", "which_is": "C in CH3Cl3Mo, bonded to 3 H and Mo", "atoms_like_it_with_itself": 1, "bond_lengths_ang": {"H": [1.09, 1.09, 1.1], "Mo": [2.09]}, "height_over_the_clean_face's_outermost_heavy_atom_ang": 2.7, "binding_energy_eV": {"r²SCAN": 290.07, "HSE06": 290.2, "PBEsol": 290.03}, "shifts": [{"from": "free AlMe3's C bonded to 3 H and Al", "eV": {"r²SCAN": 0.62, "HSE06": 0.72, "PBEsol": 0.48}, "initial-state_part_in_r²SCAN_eV": 1.94, "final-state_part_in_r²SCAN_eV": -1.32}], "in_r²SCAN": {"bader_charge_without_and_with_the_hole_e": [-0.37, -1.22], "species'_gain_of_bader_electrons_with_the_hole": 0.17, "correction_for_the_hole's_images_already_included_eV": 2.27}}, {"line": "O 1s", "atom": "O4", "which_is": "surface O bonded to Si, and to Mo of the species", "atoms_like_it_with_itself": 1, "bond_lengths_ang": {"Si": [1.67], "species Mo": [1.8]}, "height_over_the_clean_face's_outermost_heavy_atom_ang": -0.3, "binding_energy_eV": {"r²SCAN": 538.4, "HSE06": 538.39, "PBEsol": 538.39}, "shifts": [{"from": "the substrate's own line", "eV": {"r²SCAN": 0.42, "HSE06": 0.44, "PBEsol": 0.45}, "initial-state_part_in_r²SCAN_eV": 1.64, "final-state_part_in_r²SCAN_eV": -1.22}], "in_r²SCAN": {"bader_charge_without_and_with_the_hole_e": [-1.25, -0.78], "correction_for_the_hole's_images_already_included_eV": 2.13}}], "agreement_of_the_functionals": {"shifts_whose_sign_they_agree_on": 4, "shifts_whose_sign_they_disagree_on": 0, "their_mean_span": "0.36 eV, or 21% of the shifts' mean size"}, "clean_face's_top_atoms'_binding_energies_in_r²SCAN_eV": ["O bonded to H and Si, 0.3 Å deep: 538.52", "O bonded to 2 Si, 1.3 Å deep: 538.13", "O bonded to 2 Si, 1.9 Å deep: 538.04", "O bonded to 2 Si, 2.9 Å deep: 537.98"], "structure": {"about": "In Å, with z along the outward normal. The atoms with lines are numbered, and the rest of the species and the slab's nearest atoms follow.", "cell_ang": [[12.857, 0.0, 0.0], [-2.052, 12.692, 0.0], [0.0, 0.0, 22.0]], "atoms": ["Mo1 0.00 0.00 0.00", "Cl2 -1.65 -1.57 -0.06", "C3 1.06 -1.31 1.24", "O4 0.43 -0.13 -1.74", "Cl 1.75 1.55 0.50", "Cl -1.43 1.46 0.98", "H 0.68 -1.04 2.23", "H 2.13 -1.11 1.21", "H 0.82 -2.35 1.02", "Si 0.29 -0.73 -3.29", "H 0.70 3.15 -0.77", "H 3.50 0.58 -0.70", "O 0.88 0.40 -4.25", "O 1.15 -2.08 -3.31", "O -1.24 -1.09 -3.58", "H -2.33 3.10 -1.31", "O 0.03 3.57 -1.33", "O 3.97 0.14 -1.41", "O 2.84 1.82 -3.15", "O -3.73 -1.18 -2.74", "Si 1.67 1.83 -4.25", "O -2.53 1.13 -3.28", "H 4.07 -2.26 -1.58"]}, "run_times": ["the ground state of a slab in VASP, in PBEsol and then r²SCAN and then HSE06, with its answer to a field (119 atoms): 2,220 s on 16 vCPUs (AMD EPYC).", "a core hole of a slab in VASP, in PBEsol and then r²SCAN and then HSE06, 4 runs (119 atoms): 1,539 to 2,150 s each on 16 vCPUs (AMD EPYC, Intel Xeon)."]}